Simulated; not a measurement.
{"formula": "Cr5Rh6Ge", "space_group": "Immm", "property": "altermagnetism and spin splitting", "method": {"name": "r²SCAN", "program": "dft", "known_error": "Its classing of a given order agreed with a second analysis for all 137 antiferromagnets in our tests, so it is as sure as the calculated order and structure."}, "notes": ["The remaining notes are on the crystal's structure and ground state.", "r²SCAN can give a metal moments that are too large, or that the real one lacks, and can choose the wrong order.", "r²SCAN's large moments on Cr made several metals' volumes over 5% too large in our tests."], "structure": {"cell": {"a": 3.961, "b": 6.999, "c": 11.794}, "sites": [["Cr", "2a", 0, 0, 0], ["Cr", "4i", 0, 0, 0.3156], ["Cr", "4j", 0.5, 0, 0.1534], ["Rh", "4h", 0, 0.2223, 0.5], ["Rh", "8l", 0, 0.2641, 0.1667], ["Ge", "2d", 0.5, 0, 0.5]], "relaxed_in": "r²SCAN", "starting_structure": "a calculated one from the Alexandria database"}, "values": {"is_altermagnet": false, "largest_spin_moment_within_a_sphere_μB": 2.92}, "ground_state": {"method": "r²SCAN", "program": "dft", "energy_above_hull_meV_per_atom": 0, "magnetic_order": "antiferromagnetic"}, "notes_on_the_results": {"notes": ["In the calculated order, spins are opposed in all of the Cr1–Cr3 pairs at 2.68 Å and in all of the Cr2–Cr3 pairs at 2.75 Å. An element's sites are numbered as they come in the structure. The real crystal's pattern can be another.", "It isn't an altermagnet, since a translation takes one spin's atoms to the other's, which makes the two spins' bands the same at every k-point. None of the orders that were searched is one."]}}